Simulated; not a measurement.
{"formula": "Ho5In3", "space_group": "P6_3/mcm", "property": "optical response and colour of a metal", "method": {"name": "r²SCAN", "program": "our DFT code", "known_error": "In our tests on 21 metals, its reflectance near 633 nm missed the measured one by 4 percentage points in the median, but by 19 to 28 in copper, TiN and AuAl₂, and in an earlier test by 38 in VN."}, "notes": ["The spectrum is that of independent particles, without local fields or spin–orbit coupling. The free electrons' damping isn't calculated, but taken as 0.1 eV. The transitions between bands are smeared by 0.1 eV, and their lifetimes, which would smooth peaks and dips, are left out.", "A reflectance is a flat surface's at normal incidence, and the colour is that of its mirror reflection in daylight. They and ε are means over polarisations. The film is free-standing and has that mean ε, and the sunlight is AM1.5G. The sphere is far smaller than the wavelength, and a value for a range is a mean over photon energy.", "The 4f electrons of Ho are held in the core, so every transition from or to them is missing.", "The lowest plasmon is taken as the first energy at which ε₁ rises through zero with an ε₂ under 2, or under 5 if that zero is sharp. The strongest peak of energy loss can lie far higher. Over 8 eV ε₁ often grazes zero, so the plasmon can be many eV wide, and another zero could have counted. Its energy hasn't been tested against measurement.", "The remaining notes are on the crystal's structure and ground state.", "A real form can lie above another if it is made at high pressure or temperature. DFT can also misrank two forms, as r²SCAN puts rutile above anatase, and hcp Co above bcc.", "Ho is calculated as trivalent, with its 4f electrons held in the core, so their moment and levels are left out. Its PAW file is pslibrary's, regenerated with an added f projector that was set by agreement with VASP."], "caution": "The crystal's structure or ground state is in some doubt; see the notes after the results.", "values": {"unscreened_plasma_energy_of_free_electrons_eV": 1.74, "least_unscreened_plasma_energy_over_polarisations_eV": 1.65, "polarisation_of_plasmon_and_onset": "along c", "lowest_plasmon_eV": 12.63, "interband_onset_eV": null, "reflectance_percent": {"450 nm": 45, "550 nm": 58, "633 nm": 56, "650 nm": 55}, "permittivity_at_633_nm": {"ε1": -2.3, "ε2": 20}, "interband_ε2": {"0.5 eV": 51, "0.75 eV": 33, "1 eV": 29, "1.25 eV": 22, "1.5 eV": 21, "2 eV": 19, "3 eV": 6.7, "5 eV": 9.8}, "plasmonic_quality_−ε1/ε2_at_633_nm": 0.12, "colour_CIELAB": {"L*": 79, "a*": -1, "b*": 11, "C*": 11}, "sunlight_absorbed_by_an_opaque_piece_percent": 46, "daylight_through_a_10_nm_film_percent": 32, "width_of_hyperbolic_range_eV": 0.0, "absorption_of_a_small_sphere_in_water_um2_per_um3": {"400 to 700 nm": 24, "700 to 1350 nm": 6.1}, "mean_interband_ε2_from_800_to_2500_nm": 29}, "structure": {"cell": {"a": 8.977, "c": 6.522}, "sites": [["Ho", "4d", "1/3", "2/3", 0], ["Ho", "6g", 0.2374, 0, 0.25], ["In", "6g", 0.5984, 0, 0.25]], "relaxed_in": "r²SCAN", "starting_structure": "a calculated one from the Materials Project"}, "ground_state": {"method": "r²SCAN", "program": "our DFT code", "energy_above_hull_meV_per_atom": 24, "magnetic_order_without_4f_moments": "none"}, "notes_on_the_results": {"notes": ["The free electrons' plasma energy is 1.74 eV (1.7 across c and 1.9 along c). The plasmon is given for light polarised along c, where the crystal conducts best. That polarisation's ε₁ first rises through zero at 0.19 eV, but with an ε₂ of 167 that is too damped to count as a plasmon. The lowest zero that is sharp, or has little loss, is the plasmon at 12.63 eV.", "Up to 8 eV, the mean ε₂ of the transitions between bands has a local peak of 9.7 at 5.0 eV. For light polarised along c, the ε₂ of the transitions between bands is already over 1 at 0.3 eV, the lowest energy that is looked at, so no onset is given. A clear window, in which it stays under 1 just above the plasmon, is looked for only where the plasmon lies under 5 eV.", "At 633 nm, depending on the polarisation, it reflects 53% across c and 61% along c, a contrast of 8 points.", "Between 0.5 and 5 eV, a small sphere of it in water absorbs with its most prominent peak at 4.04 eV, where its cross-section for each volume is 50 μm² per μm³ and ε is −0.45 + 6.2i for the polarisation that absorbs most. The sphere's plasmon needs ε₁ near −3.5 and a small ε₂.", "From 3.77 eV to 4.13 eV, ε₁ is negative for one polarisation and positive for another, and that is the widest of several such stretches. But to count as hyperbolic it has to be larger in size than ε₂ in both, and no such range is 0.05 eV wide. Within that stretch it comes nearest at 4.00 eV, where ε is 0.91 + 5.8i across c and −0.50 + 6.4i along c.", "The remaining notes are on the crystal's structure and ground state.", "Another structure of this formula, one from the Materials Project in space group I4/mcm, lies 24 meV per atom below the crystal."]}, "run_times": {"this_property": ["Our DFT code, r²SCAN single point with independent-particle optics (16 atoms, 175 k-points, 269 bands, k·p interpolation between the k-points): 2.5 min on 4 vCPUs (AMD EPYC)."]}}